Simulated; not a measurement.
{"formula": "BaPt4B", "space_group": "Pnma", "property": "relaxed structure and formation energy", "method": {"name": "r²SCAN", "program": "our DFT code", "known_error": "On alloys and other crystals with few anions or none in our tests, it missed measured formation enthalpies by 0.05 eV per atom and volumes by 1.5% on average. Its competing phases and elements may have used any of our builds. Put on one zero, their energies agreed within 0.13 meV per atom in nine of ten, but about one magnetic run in fifty ended in another state."}, "notes": ["A learned potential took the relaxation's first steps, and DFT finished it. No distortion of lower symmetry was looked for, except any that an order of spins or orbitals brings, so the crystal may be unstable against one.", "The values with spin–orbit coupling rest on a further run, with no atom moved. All the others leave it out. In our tests on six compounds, our DFT code and VASP differed by 0.01 eV per atom on average in the coupling's effect on the formation energy.", "The hull is built from a list of measured and predicted phases of these elements, in the same method. Most of those were relaxed by a learned potential and then loosely by DFT, which in a few left the potential's cell as it was.", "In our tests the cohesive energies of 22 transition metals missed by 0.4 eV per atom on average, and a compound carries its elements' errors in proportion.", "The states at the Fermi level are averaged over about 0.1 eV.", "A label such as Pt1 counts that element's sites, in the structure's order.", "The formation energy is relative to bcc Ba, fcc Pt and α-rhombohedral B.", "Our list of phases has no other structure of this formula, so none was compared."], "structure": {"cell": {"a": 6.125, "b": 5.673, "c": 12.094}, "sites": [["Ba", "4c", 0.1869, 0.25, 0.1667], ["Pt", "4c", 0.1012, 0.25, 0.7353], ["Pt", "4c", 0.4298, 0.25, 0.5619], ["Pt", "8d", 0.1729, 0.5074, 0.4172], ["B", "4c", 0.0933, 0.25, 0.55]], "relaxed_in": "r²SCAN", "before_relaxation": {"source": "a guess, made by putting other elements into another crystal's structure, and relaxing or resizing it with learned potentials", "space_group": "Pnma", "cell": {"a": 6.141, "b": 5.689, "c": 12.077}, "sites": [["Ba", "4c", 0.1809, 0.25, 0.1659], ["Pt", "4c", 0.1043, 0.25, 0.7355], ["Pt", "4c", 0.4292, 0.25, 0.5638], ["Pt", "8d", 0.1709, 0.5076, 0.4177], ["B", "4c", 0.092, 0.25, 0.5481]]}}, "values": {"formation_energy_eV_per_atom": -0.655, "energy_above_hull_meV_per_atom": 0, "cohesive_energy_eV_per_atom": 5.81, "band_gap_eV": 0.0, "states_at_fermi_level_per_eV_per_atom": 0.24, "unenhanced_sommerfeld_coefficient_mJ_per_K2_per_mol_of_atoms": 0.57, "density_g_per_cm3": 14.68, "volume_Å3_per_atom": 17.51, "magnetic_order": "none", "formation_energy_with_spin_orbit_eV_per_atom": -0.614, "band_gap_with_spin_orbit_eV": 0.0, "states_at_fermi_level_with_spin_orbit_per_eV_per_atom": 0.27, "dimensions_of_bonding": 3, "is_polar": false, "nearest_neighbours_Å": {"Pt–B": 2.07, "Ba–Pt": 3.18}, "neighbours": {"Ba": "15 Pt at 3.18 to 3.62 Å, 3 B (2 at 3.44 and 1 at 3.61 Å) and 2 Ba at 3.67 Å", "Pt1": "1 B at 2.24 Å, 8 Pt at 2.67 to 3.08 Å and 4 Ba (2 at 3.23 and 2 at 3.54 Å)", "Pt2": "1 B at 2.07 Å, 6 Pt at 2.67 to 2.91 Å and 3 Ba (1 at 3.18 and 2 at 3.19 Å)", "Pt3": "2 B at 2.17 and 2.22 Å (97° apart), 7 Pt at 2.75 to 2.94 Å and 4 Ba at 3.36 to 3.62 Å", "B": "6 Pt at 2.07 to 2.24 Å [BPt₆ trigonal prism]"}, "lowest_mixture_of_other_formulas": [{"formula": "BaPt6B2", "space_group": "P6/mmm", "share_of_atoms": 0.75, "formation_energy_eV_per_atom": -0.553, "structure_is_by_analogy": true}, {"formula": "BaPt2", "space_group": "Fd-3m", "share_of_atoms": 0.25, "formation_energy_eV_per_atom": -0.863, "structure_is_from": "the Materials Project"}], "energy_above_that_mixture_meV_per_atom": -24}, "notes_on_the_results": {"notes": ["The relaxed crystal is itself among the listed phases, one built by analogy with a form of BaPd₄B.", "No lower state came from starting with parallel spins."]}, "run_times": {"relaxation_and_ground_state": ["The learned potential PET-MAD, first guess at the structure, which DFT may not use (24 atoms): 15 s on 4 vCPUs (AMD EPYC).", "Our DFT code, r²SCAN single point, 2 runs (24 atoms): 37 s (72 k-points, light settings) and 61 s (24 k-points, spin-polarised) on 4 vCPUs (Intel Xeon).", "Our DFT code, r²SCAN single point, 3 runs (24 atoms): from 28 s (216 k-points) to 37 s (72 k-points, spin-polarised, light settings) on 16 vCPUs (Intel Xeon), summing to 97 s.", "Our DFT code, r²SCAN relaxation (24 atoms, 100 k-points, 4 steps): 29 s on 16 vCPUs (Intel Xeon).", "Our DFT code, r²SCAN single point with band energies (24 atoms, 120 k-points, bands at 127 k-points): 55 s on 16 vCPUs (Intel Xeon).", "Our DFT code, r²SCAN single point with density of states (24 atoms, 75 k-points, 600-point k-mesh for the density of states): 48 s on 16 vCPUs (Intel Xeon).", "Our DFT code, r²SCAN+SOC single point with density of states (24 atoms, 75 k-points, 600-point k-mesh for the density of states): 3.0 min on 16 vCPUs (Intel Xeon).", "Together these used 1.9 vCPU-hours."]}}